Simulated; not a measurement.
{"formula": "CuN3", "space_group": "I4_1/amd", "property": "the electronic and static permittivities, Born charges and optical vibrations at Γ", "method": {"name": "the dielectric response, starting from the crystal as relaxed in r²SCAN+rVV10", "program": "our DFT code", "run_in": "r²SCAN+rVV10", "as_run": ["Our DFT code calculated the response to a field by perturbation theory in r²SCAN, and the vibrations at Γ from displacements in r²SCAN+rVV10, for the relaxed crystal."], "by_quantity": ["birefringence: r²SCAN, of the electrons alone, at long wavelengths; in size", "electronic permittivity: r²SCAN", "refractive index: r²SCAN, of the electrons alone, at long wavelengths"], "in_general": "Perturbation theory gives the electronic permittivity and, except in most magnets, the Born charges. Where it can't take the ground state's functional, another stands in. Harmonic vibrations give the ions' part. Against measurements, r²SCAN's electronic permittivity was typically 5% off (HSE06's 2%), at worst 31% high or 66% low, and the top frequency 3%. Across 120 crystals, r²SCAN's static permittivity was typically 4% off below 20, and 21% above. Our DFT code gives the electrons' response and force constants. A repeat uses VASP. Our own scripts take slopes where runs give only forces or Berry phases, impose symmetry and sum rules, find the modes, and apply Gonze and Lee's formulas.", "caveats": ["In our tests r²SCAN's ε∞ was 7% above measurement in GaAs, but 29% in Cu₂O, whose band edge has d states."]}, "notes": ["Our DFT code calculated the response to a field by perturbation theory in r²SCAN, and the vibrations at Γ from displacements in r²SCAN+rVV10, for the relaxed crystal."], "caution": "Some of these results are doubtful; see the notes after them.", "structure": {"origin_choice": 2, "cell": {"a": 7.916, "c": 5.81}, "sites": [["Cu", "8c", 0, 0, 0], ["N", "8d", 0, 0, 0.5], ["N", "16h", 0, 0.0653, 0.6824]], "relaxed_in": "r²SCAN+rVV10", "starting_structure": "a measured one from the Crystallography Open Database"}, "values": {"electronic_permittivity": "6.77 (in r²SCAN)", "static_permittivity": null, "refractive_index": "2.601 (in r²SCAN)", "birefringence": "0.988 (in r²SCAN)", "lowest_optical_vibration_at_Γ_in_cm⁻¹": -138, "highest_vibration_at_Γ_without_the_longitudinal_shift_in_cm⁻¹": 2138, "highest_vibration_at_Γ_with_the_longitudinal_shift_in_cm⁻¹": 2202}, "notes_on_the_results": {"notes": ["Electronic permittivity ε∞, with the ions held: 4.97 in the plane of a and b and 10.35 along c, with a mean of 6.77. Well below the gap and above the vibrations, the mean gives a refractive index of 2.601, and the birefringence is 0.988, with the higher index for a field along c. In r²SCAN, whose gaps are usually too narrow, the least direct gap is only 1.08 eV, so the index and the figures that follow from it may be too large. In our tests r²SCAN's ε∞ was 7% above measurement in GaAs, but 29% in Cu₂O, whose band edge has d states.", "Born charges in e, as means over directions: Cu +1.01 (principal values +0.05, +1.33 and +1.66), N1 +1.58 (principal values −0.56, −0.34 and +5.64), N2 −1.30 (principal values −3.34, −0.46 and −0.10).", "The static permittivity is too unsure to count as a result. A vibration at Γ is imaginary, at 138i cm⁻¹, so in r²SCAN+rVV10 the crystal would distort, unless zero-point motion or heat holds it. The ions' response holds only at a minimum. Moving the atoms along the vibration at 138i cm⁻¹ would lower the space group to I-42d. From the electrons and the real vibrations alone, the static permittivity would be 5.73 in the plane of a and b and 11.8 along c, with a mean of 7.74.", "Optical vibrations at Γ, without the longitudinal shift, run from 138i to 2138 cm⁻¹, and number 45. Other imaginary ones lie at 95i, 70i and 64i cm⁻¹. The lowest one's kinetic energy is 78% N and 22% Cu, and the highest one's 100% N. With the field that a long polar wave brings, the highest frequency in any direction is 2202 cm⁻¹.", "By site, the lowest vibration's kinetic energy is 59% N2, 22% Cu and 19% N1."], "on_the_method": {"caveats": ["In r²SCAN, whose gaps are usually too narrow, the least direct gap is only 1.08 eV, so the index and the figures that follow from it may be too large.", "The static permittivity is too unsure to count as a result. A vibration at Γ is imaginary, at 138i cm⁻¹, so in r²SCAN+rVV10 the crystal would distort, unless zero-point motion or heat holds it.", "Other imaginary ones lie at 95i, 70i and 64i cm⁻¹."]}}, "run_times": {"this_calculation": ["Our DFT code, r²SCAN+rVV10 finite-difference Γ-point phonons with their ground state (16 atoms, 160 k-points): 8.7 min on 16 vCPUs (AMD EPYC).", "Our DFT code, r²SCAN DFPT permittivity and Born charges with their ground state (16 atoms, 160 k-points, 896-point k-mesh for the field's response in a reduced basis): 3.9 min on 16 vCPUs (AMD EPYC).", "Together these used 3.3 vCPU-hours."]}}